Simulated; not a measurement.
{"material": "amorphous Ba₀.₇Nb₀.₃O₁.₄₅ on GaN", "family": "amorphous insulators on GaN and silicon carbide", "design": {"channel": "GaN", "host": "Ba", "guest": "Nb", "share": 0.3, "nitrogen": 0}, "what": "one periodic stack of amorphous Ba₀.₇Nb₀.₃O₁.₄₅ and GaN(0001), with two interfaces", "formula": "Ba28Ga120Nb12H18N120O67", "method": "Quenched from the melt with the learned potential PET-MAD, and partly relaxed in r²SCAN with the channel's inner planes held. The barriers use this stack's line-up, HSE06 edges for the channel, and dielectric-dependent PBE0 edges for the vibrating glass. The channel is two mirrored halves, whose backs are capped with hydrogen and face each other across a gap.", "check_against_measurements": {"summary": "Barriers for holes were compared with 18 photoemission values from three groups, mostly of simple oxides on GaN. A change of insulator within one group's values was 0.63 eV off, against 1.03 eV for predicting no change, but among the metal oxides alone it was hardly better than predicting no change. Barriers for electrons failed the same check (1.6 eV off, no better than no change), and oxynitrides, the interface's own dipole and the other properties are unchecked.", "properties": {"barrier for holes": {"bar": "missed, with an error in a change of 0.63 eV, where 0.5 was allowed and predicting no change gives 1.03", "least_change_taken_as_resolved": "0.65 eV"}}, "failed": {"barrier for electrons": "an error in a change of 1.63 eV, against a bar of 0.50 and 1.60 for predicting no change"}}, "known_limit": "Against 12 measured cases on GaN and SiC, ten of this method's conduction edges were within about 0.8 eV, as often high as low. MgO's was about 3 eV too low, and that of an oxide of Al and Ti 1.5 eV too high. So a change in the barrier for electrons between insulators was no better than predicting none.", "caveats": ["By our own rule, a cell is partly crystallised if its cations' strongest Bragg peak is over half a perfect crystal's. Glassy ones have 0.15 to 0.4 of it, and some lie between.", "The hybrid's gaps of these glasses can miss those of real films by about 2 eV either way. Silica's is 9.9 eV against a measured 8.9 (Afanas'ev and Stesmans, 2000), and MgO's barriers on GaN are 2.3 eV for holes and 0.1 for electrons, against a measured 1.2 and 2.8 (Supardan and colleagues, 2019)."], "quench_ps": 13.8, "partly_crystallised": false, "strongest_bragg_peak_of_the_cations": 0.241, "barriers_ev": {"electrons": 1.582, "holes": 0.341}, "r2scan_gap_at_one_k_point_ev": 1.767, "largest_force_left_ev_angstrom": 0.242, "structure_from_learned_potential": {"lattice_angstrom": [[9.567, 5.524, 0.0], [-9.567, 5.524, 0.0], [0.0, 0.0, 51.673]], "sites_fractional": [["Ga", 0.0066, 0.5006, 0.5346], ["Ga", 0.1531, 0.8284, 0.5472], ["Ga", 0.9891, 0.997, 0.5465], ["Ga", 0.1647, 0.3283, 0.5461], ["Ga", 0.3311, 0.6708, 0.545], ["Ga", 0.3327, 0.1692, 0.5461], ["Ga", 0.4982, 0.4977, 0.5324], ["Ga", 0.662, 0.8261, 0.5451], ["Ga", 0.4997, 0.0035, 0.5464], ["Ga", 0.6733, 0.3536, 0.5412], ["Ga", 0.8168, 0.6447, 0.5406], ["Ga", 0.8279, 0.1776, 0.5447], ["N", 0.1685, 0.6726, 0.5305], ["N", 0.326, 0.9963, 0.5336], ["N", 0.1614, 0.1613, 0.5323], ["N", 0.3298, 0.4994, 0.5312], ["N", 0.4992, 0.8351, 0.532], ["N", 0.498, 0.3305, 0.5288], ["N", 0.6648, 0.6661, 0.5282], ["N", 0.8253, 0.0036, 0.5327], ["N", 0.6604, 0.1751, 0.5314], ["N", 0.8424, 0.4993, 0.5264], ["N", 0.9853, 0.8253, 0.5326], ["N", 0.0032, 0.3316, 0.5303], ["Ga", 0.1695, 0.6709, 0.4923], ["Ga", 0.3327, 0.9994, 0.4948], ["Ga", 0.166, 0.1652, 0.4942], ["Ga", 0.3288, 0.4999, 0.4924], ["Ga", 0.5007, 0.8345, 0.494], ["Ga", 0.4989, 0.329, 0.4912], ["Ga", 0.669, 0.6701, 0.4908], ["Ga", 0.8328, 0.0005, 0.4943], ["Ga", 0.6653, 0.1664, 0.4935], ["Ga", 0.8331, 0.4998, 0.4898], ["Ga", 0.9995, 0.8338, 0.494], ["Ga", 1.0, 0.33, 0.4921], ["N", 0.0, 0.5, 0.4803], ["N", 0.1667, 0.8333, 0.4803], ["N", 0.0, 0.0, 0.4803], ["N", 0.1667, 0.3333, 0.4803], ["N", 0.3333, 0.6667, 0.4803], ["N", 0.3333, 0.1667, 0.4803], ["N", 0.5, 0.5, 0.4803], ["N", 0.6667, 0.8333, 0.4803], ["N", 0.5, 0.0, 0.4803], ["N", 0.6667, 0.3333, 0.4803], ["N", 0.8333, 0.6667, 0.4803], ["N", 0.8333, 0.1667, 0.4803], ["Ga", 0.0, 0.5, 0.4425], ["Ga", 0.1667, 0.8333, 0.4425], ["Ga", 0.0, 0.0, 0.4425], ["Ga", 0.1667, 0.3333, 0.4425], ["Ga", 0.3333, 0.6667, 0.4425], ["Ga", 0.3333, 0.1667, 0.4425], ["Ga", 0.5, 0.5, 0.4425], ["Ga", 0.6667, 0.8333, 0.4425], ["Ga", 0.5, 0.0, 0.4425], ["Ga", 0.6667, 0.3333, 0.4425], ["Ga", 0.8333, 0.6667, 0.4425], ["Ga", 0.8333, 0.1667, 0.4425], ["N", 0.1667, 0.6667, 0.4301], ["N", 0.3333, 1.0, 0.4301], ["N", 0.1667, 0.1667, 0.4301], ["N", 0.3333, 0.5, 0.4301], ["N", 0.5, 0.8333, 0.4301], ["N", 0.5, 0.3333, 0.4301], ["N", 0.6667, 0.6667, 0.4301], ["N", 0.8333, 1.0, 0.4301], ["N", 0.6667, 0.1667, 0.4301], ["N", 0.8333, 0.5, 0.4301], ["N", 0.0, 0.8333, 0.4301], ["N", 1.0, 0.3333, 0.4301], ["Ga", 0.1667, 0.6667, 0.3922], ["Ga", 0.3333, 1.0, 0.3922], ["Ga", 0.1667, 0.1667, 0.3922], ["Ga", 0.3333, 0.5, 0.3922], ["Ga", 0.5, 0.8333, 0.3922], ["Ga", 0.5, 0.3333, 0.3922], ["Ga", 0.6667, 0.6667, 0.3922], ["Ga", 0.8333, 1.0, 0.3922], ["Ga", 0.6667, 0.1667, 0.3922], ["Ga", 0.8333, 0.5, 0.3922], ["Ga", 0.0, 0.8333, 0.3922], ["Ga", 1.0, 0.3333, 0.3922], ["N", 0.0, 0.5, 0.3798], ["N", 0.1667, 0.8333, 0.3798], ["N", 0.0, 0.0, 0.3798], ["N", 0.1667, 0.3333, 0.3798], ["N", 0.3333, 0.6667, 0.3798], ["N", 0.3333, 0.1667, 0.3798], ["N", 0.5, 0.5, 0.3798], ["N", 0.6667, 0.8333, 0.3798], ["N", 0.5, 0.0, 0.3798], ["N", 0.6667, 0.3333, 0.3798], ["N", 0.8333, 0.6667, 0.3798], ["N", 0.8333, 0.1667, 0.3798], ["Ga", 0.0, 0.5, 0.3419], ["Ga", 0.1667, 0.8333, 0.3419], ["Ga", 0.0, 0.0, 0.3419], ["Ga", 0.1667, 0.3333, 0.3419], ["Ga", 0.3333, 0.6667, 0.3419], ["Ga", 0.3333, 0.1667, 0.3419], ["Ga", 0.5, 0.5, 0.3419], ["Ga", 0.6667, 0.8333, 0.3419], ["Ga", 0.5, 0.0, 0.3419], ["Ga", 0.6667, 0.3333, 0.3419], ["Ga", 0.8333, 0.6667, 0.3419], ["Ga", 0.8333, 0.1667, 0.3419], ["N", 0.1667, 0.6667, 0.3295], ["N", 0.3333, 1.0, 0.3295], ["N", 0.1667, 0.1667, 0.3295], ["N", 0.3333, 0.5, 0.3295], ["N", 0.5, 0.8333, 0.3295], ["N", 0.5, 0.3333, 0.3295], ["N", 0.6667, 0.6667, 0.3295], ["N", 0.8333, 1.0, 0.3295], ["N", 0.6667, 0.1667, 0.3295], ["N", 0.8333, 0.5, 0.3295], ["N", 0.0, 0.8333, 0.3295], ["N", 1.0, 0.3333, 0.3295], ["H", 0.3333, 1.0, 0.3098], ["H", 0.1667, 0.1667, 0.3098], ["H", 0.3333, 0.5, 0.3098], ["H", 0.5, 0.8333, 0.3098], ["H", 0.6667, 0.6667, 0.3098], ["H", 0.6667, 0.1667, 0.3098], ["H", 0.8333, 0.5, 0.3098], ["H", 0.0, 0.8333, 0.3098], ["H", 1.0, 0.3333, 0.3098], ["Ga", 0.0083, 0.498, 0.0016], ["Ga", 0.1573, 0.8267, 0.9994], ["Ga", 0.0045, 0.0059, 0.0013], ["Ga", 0.1664, 0.3379, 0.0005], ["Ga", 0.3438, 0.6822, 0.9984], ["Ga", 0.3393, 0.1703, 0.0013], ["Ga", 0.4949, 0.5008, 0.9964], ["Ga", 0.6713, 0.8318, 0.0022], ["Ga", 0.4978, 0.0115, 0.0024], ["Ga", 0.6805, 0.3474, 0.9976], ["Ga", 0.8292, 0.6729, 0.0029], ["Ga", 0.8233, 0.1569, 0.9993], ["N", 0.1727, 0.6695, 0.0123], ["N", 0.3238, 0.9963, 0.0125], ["N", 0.1734, 0.1742, 0.0129], ["N", 0.332, 0.508, 0.0112], ["N", 0.5079, 0.8453, 0.0128], ["N", 0.5075, 0.3384, 0.0108], ["N", 0.6584, 0.6611, 0.0134], ["N", 0.8363, 0.0004, 0.0132], ["N", 0.6685, 0.177, 0.0125], ["N", 0.8438, 0.5096, 0.0127], ["N", 0.9996, 0.8378, 0.0133], ["N", 0.9935, 0.3249, 0.0121], ["Ga", 0.1684, 0.6675, 0.0501], ["Ga", 0.3314, 0.9991, 0.0505], ["Ga", 0.1678, 0.1679, 0.0505], ["Ga", 0.3341, 0.5018, 0.0494], ["Ga", 0.5006, 0.8343, 0.0504], ["Ga", 0.5023, 0.3353, 0.0492], ["Ga", 0.6646, 0.665, 0.0507], ["Ga", 0.8339, 0.0005, 0.0507], ["Ga", 0.6678, 0.1692, 0.0501], ["Ga", 0.8343, 0.5004, 0.0503], ["Ga", 0.0006, 0.8342, 0.0507], ["Ga", 0.9989, 0.3316, 0.0502], ["N", 0.0, 0.5, 0.0626], ["N", 0.1667, 0.8333, 0.0626], ["N", 0.0, 0.0, 0.0626], ["N", 0.1667, 0.3333, 0.0626], ["N", 0.3333, 0.6667, 0.0626], ["N", 0.3333, 0.1667, 0.0626], ["N", 0.5, 0.5, 0.0626], ["N", 0.6667, 0.8333, 0.0626], ["N", 0.5, 0.0, 0.0626], ["N", 0.6667, 0.3333, 0.0626], ["N", 0.8333, 0.6667, 0.0626], ["N", 0.8333, 0.1667, 0.0626], ["Ga", 0.0, 0.5, 0.1005], ["Ga", 0.1667, 0.8333, 0.1005], ["Ga", 0.0, 0.0, 0.1005], ["Ga", 0.1667, 0.3333, 0.1005], ["Ga", 0.3333, 0.6667, 0.1005], ["Ga", 0.3333, 0.1667, 0.1005], ["Ga", 0.5, 0.5, 0.1005], ["Ga", 0.6667, 0.8333, 0.1005], ["Ga", 0.5, 0.0, 0.1005], ["Ga", 0.6667, 0.3333, 0.1005], ["Ga", 0.8333, 0.6667, 0.1005], ["Ga", 0.8333, 0.1667, 0.1005], ["N", 0.1667, 0.6667, 0.1129], ["N", 0.3333, 1.0, 0.1129], ["N", 0.1667, 0.1667, 0.1129], ["N", 0.3333, 0.5, 0.1129], ["N", 0.5, 0.8333, 0.1129], ["N", 0.5, 0.3333, 0.1129], ["N", 0.6667, 0.6667, 0.1129], ["N", 0.8333, 1.0, 0.1129], ["N", 0.6667, 0.1667, 0.1129], ["N", 0.8333, 0.5, 0.1129], ["N", 0.0, 0.8333, 0.1129], ["N", 1.0, 0.3333, 0.1129], ["Ga", 0.1667, 0.6667, 0.1508], ["Ga", 0.3333, 1.0, 0.1508], ["Ga", 0.1667, 0.1667, 0.1508], ["Ga", 0.3333, 0.5, 0.1508], ["Ga", 0.5, 0.8333, 0.1508], ["Ga", 0.5, 0.3333, 0.1508], ["Ga", 0.6667, 0.6667, 0.1508], ["Ga", 0.8333, 1.0, 0.1508], ["Ga", 0.6667, 0.1667, 0.1508], ["Ga", 0.8333, 0.5, 0.1508], ["Ga", 0.0, 0.8333, 0.1508], ["Ga", 1.0, 0.3333, 0.1508], ["N", 0.0, 0.5, 0.1632], ["N", 0.1667, 0.8333, 0.1632], ["N", 0.0, 0.0, 0.1632], ["N", 0.1667, 0.3333, 0.1632], ["N", 0.3333, 0.6667, 0.1632], ["N", 0.3333, 0.1667, 0.1632], ["N", 0.5, 0.5, 0.1632], ["N", 0.6667, 0.8333, 0.1632], ["N", 0.5, 0.0, 0.1632], ["N", 0.6667, 0.3333, 0.1632], ["N", 0.8333, 0.6667, 0.1632], ["N", 0.8333, 0.1667, 0.1632], ["Ga", 0.0, 0.5, 0.201], ["Ga", 0.1667, 0.8333, 0.201], ["Ga", 0.0, 0.0, 0.201], ["Ga", 0.1667, 0.3333, 0.201], ["Ga", 0.3333, 0.6667, 0.201], ["Ga", 0.3333, 0.1667, 0.201], ["Ga", 0.5, 0.5, 0.201], ["Ga", 0.6667, 0.8333, 0.201], ["Ga", 0.5, 0.0, 0.201], ["Ga", 0.6667, 0.3333, 0.201], ["Ga", 0.8333, 0.6667, 0.201], ["Ga", 0.8333, 0.1667, 0.201], ["N", 0.1667, 0.6667, 0.2134], ["N", 0.3333, 1.0, 0.2134], ["N", 0.1667, 0.1667, 0.2134], ["N", 0.3333, 0.5, 0.2134], ["N", 0.5, 0.8333, 0.2134], ["N", 0.5, 0.3333, 0.2134], ["N", 0.6667, 0.6667, 0.2134], ["N", 0.8333, 1.0, 0.2134], ["N", 0.6667, 0.1667, 0.2134], ["N", 0.8333, 0.5, 0.2134], ["N", 0.0, 0.8333, 0.2134], ["N", 1.0, 0.3333, 0.2134], ["H", 0.3333, 1.0, 0.2332], ["H", 0.1667, 0.1667, 0.2332], ["H", 0.3333, 0.5, 0.2332], ["H", 0.5, 0.8333, 0.2332], ["H", 0.6667, 0.6667, 0.2332], ["H", 0.6667, 0.1667, 0.2332], ["H", 0.8333, 0.5, 0.2332], ["H", 0.0, 0.8333, 0.2332], ["H", 1.0, 0.3333, 0.2332], ["O", 0.9666, 0.4928, 0.8298], ["Ba", 0.4342, 0.5256, 0.5923], ["O", 0.2121, 0.1338, 0.8091], ["Ba", 0.8322, 0.5314, 0.8706], ["O", 0.6599, 0.7703, 0.5786], ["O", 0.6891, 0.6566, 0.8981], ["O", 0.8424, 0.3139, 0.7815], ["Ba", 0.8383, 0.1928, 0.6709], ["O", 0.1123, 0.7924, 0.5817], ["Nb", 0.9286, 0.598, 0.9546], ["O", 0.4722, 0.1951, 0.6986], ["O", 0.9133, 0.5954, 0.9203], ["O", 0.8562, 0.3751, 0.7083], ["O", 0.5558, 0.6106, 0.6826], ["Ba", 0.5978, 0.2631, 0.6024], ["O", 0.0831, 0.3596, 0.9], ["O", 0.6474, 0.826, 0.8536], ["O", 0.02, 0.4959, 0.9653], ["Ba", 0.9281, 0.1042, 0.7704], ["Nb", 0.2825, 0.1209, 0.7773], ["O", 0.8229, 0.6787, 0.9669], ["O", 0.0492, 0.813, 0.8555], ["O", 0.279, 0.3064, 0.9197], ["Ba", 0.0093, 0.4018, 0.6073], ["O", 0.358, 0.9326, 0.6624], ["O", 0.1645, 0.1073, 0.7511], ["Ba", 0.6323, 0.0716, 0.8721], ["O", 0.1707, 0.3406, 0.5811], ["Nb", 0.1057, 0.2068, 0.894], ["Nb", 0.19, 0.1853, 0.9497], ["O", 0.6985, 0.2964, 0.8963], ["O", 0.457, 0.2772, 0.77], ["O", 0.9854, 0.208, 0.6336], ["O", 0.6661, 0.822, 0.9663], ["O", 0.671, 0.0154, 0.757], ["O", 0.8283, 0.2332, 0.578], ["Nb", 0.9309, 0.5679, 0.7159], ["Nb", 0.2282, 0.849, 0.8642], ["Ba", 0.7969, 0.7114, 0.765], ["O", 0.7797, 0.8427, 0.644], ["O", 0.3106, 0.6526, 0.5797], ["Nb", 0.6283, 0.8782, 0.7315], ["O", 0.7198, 0.4967, 0.7315], ["Ba", 0.2872, 0.9337, 0.9298], ["O", 0.6208, 0.5518, 0.63], ["O", 0.5825, 0.9352, 0.92], ["O", 0.2151, 0.7449, 0.8932], ["Ba", 0.4777, 0.4492, 0.7301], ["Ba", 0.8497, 0.8681, 0.9286], ["O", 0.1737, 0.0342, 0.6825], ["Ba", 0.6513, 0.2381, 0.7446], ["Ba", 0.1504, 0.6884, 0.7941], ["O", 0.4879, 0.0239, 0.9665], ["Ba", 0.5415, 0.8118, 0.8015], ["O", 0.4596, 0.48, 0.9624], ["O", 0.3898, 0.7498, 0.9638], ["O", 0.6653, 0.253, 0.833], ["O", 0.7575, 0.0931, 0.9657], ["Ba", 0.7568, 0.0076, 0.6034], ["O", 0.44, 0.8512, 0.7259], ["O", 0.4606, 0.7038, 0.6358], ["Ba", 0.2286, 0.8901, 0.727], ["O", 0.3722, 0.224, 0.5795], ["Nb", 0.3524, 0.0931, 0.6711], ["O", 0.3563, 0.0332, 0.8751], ["Nb", 0.6054, 0.6843, 0.6494], ["O", 0.8267, 0.9093, 0.7357], ["O", 0.3293, 0.1594, 0.9643], ["O", 0.6746, 0.9264, 0.6959], ["Nb", 0.5768, 0.9219, 0.9548], ["O", 0.4031, 0.2094, 0.6426], ["Ba", 0.9449, 0.9773, 0.8388], ["O", 0.9157, 0.075, 0.8917], ["O", 0.8852, 0.6541, 0.6897], ["O", 0.3057, 0.6, 0.8045], ["O", 0.7433, 0.4028, 0.9632], ["O", 0.7195, 0.5017, 0.5685], ["Ba", 0.162, 0.1517, 0.6115], ["O", 0.0271, 0.0283, 0.9659], ["Ba", 0.2925, 0.5473, 0.9296], ["Nb", 0.5813, 0.6539, 0.8699], ["O", 0.3103, 0.81, 0.837], ["O", 0.1834, 0.2289, 0.862], ["O", 0.5209, 0.012, 0.5818], ["O", 0.0008, 0.6801, 0.7474], ["O", 0.2948, 0.9586, 0.7755], ["Ba", 0.5705, 0.41, 0.9283], ["O", 0.7652, 0.3149, 0.6408], ["O", 0.5925, 0.5219, 0.8493], ["O", 0.9026, 0.1982, 0.8283], ["O", 0.4009, 0.581, 0.8812], ["O", 0.9669, 0.9846, 0.5818], ["Ba", 0.4214, 0.2504, 0.8425], ["O", 0.1126, 0.0592, 0.9194], ["O", 0.5626, 0.6983, 0.7474], ["O", 0.1442, 0.3146, 0.9644], ["Ba", 0.8661, 0.7368, 0.6], ["Ba", 0.3594, 0.7252, 0.6842], ["Ba", 0.9046, 0.8949, 0.6906], ["O", 0.1199, 0.6405, 0.7052], ["Ba", 0.2013, 0.4841, 0.8453], ["O", 0.8152, 0.8904, 0.798], ["Nb", 0.8386, 0.3135, 0.817], ["Ba", 0.6706, 0.42, 0.671], ["O", 0.1026, 0.7744, 0.9645], ["Ba", 0.3268, 0.8376, 0.6085], ["Ba", 0.8534, 0.2788, 0.929]]}, "structure_after_r2scan": {"lattice_angstrom": [[9.567, 5.524, 0.0], [-9.567, 5.524, 0.0], [0.0, 0.0, 51.673]], "sites_fractional": [["Ga", 0.0075, 0.4995, 0.5354], ["Ga", 0.1569, 0.8287, 0.5468], ["Ga", 0.9909, 0.995, 0.5462], ["Ga", 0.1665, 0.3262, 0.5464], ["Ga", 0.3329, 0.6674, 0.545], ["Ga", 0.3361, 0.1684, 0.5456], ["Ga", 0.4998, 0.497, 0.5327], ["Ga", 0.6636, 0.8248, 0.5449], ["Ga", 0.5015, 0.0007, 0.5461], ["Ga", 0.6737, 0.3524, 0.5414], ["Ga", 0.818, 0.6436, 0.5403], ["Ga", 0.8299, 0.1747, 0.5451], ["N", 0.17, 0.6708, 0.5306], ["N", 0.329, 0.9957, 0.5331], ["N", 0.1635, 0.1598, 0.5322], ["N", 0.3306, 0.497, 0.5309], ["N", 0.5004, 0.8327, 0.5317], ["N", 0.4997, 0.3302, 0.5284], ["N", 0.6662, 0.6649, 0.5279], ["N", 0.8269, 0.0019, 0.5325], ["N", 0.6631, 0.1746, 0.5318], ["N", 0.8434, 0.4977, 0.5264], ["N", 0.9874, 0.8235, 0.5324], ["N", 0.0046, 0.3307, 0.5307], ["Ga", 0.1694, 0.6705, 0.4926], ["Ga", 0.3331, 0.9993, 0.4947], ["Ga", 0.1661, 0.1651, 0.4943], ["Ga", 0.329, 0.4995, 0.4926], ["Ga", 0.5008, 0.8342, 0.494], ["Ga", 0.4991, 0.3293, 0.4912], ["Ga", 0.669, 0.6699, 0.4909], ["Ga", 0.8328, 0.0003, 0.4943], ["Ga", 0.6656, 0.1666, 0.4938], ["Ga", 0.8335, 0.4997, 0.49], ["Ga", 0.9996, 0.8334, 0.4941], ["Ga", 0.0002, 0.33, 0.4925], ["N", 0.0, 0.5, 0.4803], ["N", 0.1667, 0.8333, 0.4803], ["N", 0.0, 0.0, 0.4803], ["N", 0.1667, 0.3333, 0.4803], ["N", 0.3333, 0.6667, 0.4803], ["N", 0.3333, 0.1667, 0.4803], ["N", 0.5, 0.5, 0.4803], ["N", 0.6667, 0.8333, 0.4803], ["N", 0.5, 0.0, 0.4803], ["N", 0.6667, 0.3333, 0.4803], ["N", 0.8333, 0.6667, 0.4803], ["N", 0.8333, 0.1667, 0.4803], ["Ga", 0.0, 0.5, 0.4425], ["Ga", 0.1667, 0.8333, 0.4425], ["Ga", 0.0, 0.0, 0.4425], ["Ga", 0.1667, 0.3333, 0.4425], ["Ga", 0.3333, 0.6667, 0.4425], ["Ga", 0.3333, 0.1667, 0.4425], ["Ga", 0.5, 0.5, 0.4425], ["Ga", 0.6667, 0.8333, 0.4425], ["Ga", 0.5, 0.0, 0.4425], ["Ga", 0.6667, 0.3333, 0.4425], ["Ga", 0.8333, 0.6667, 0.4425], ["Ga", 0.8333, 0.1667, 0.4425], ["N", 0.1667, 0.6667, 0.4301], ["N", 0.3333, 1.0, 0.4301], ["N", 0.1667, 0.1667, 0.4301], ["N", 0.3333, 0.5, 0.4301], ["N", 0.5, 0.8333, 0.4301], ["N", 0.5, 0.3333, 0.4301], ["N", 0.6667, 0.6667, 0.4301], ["N", 0.8333, 1.0, 0.4301], ["N", 0.6667, 0.1667, 0.4301], ["N", 0.8333, 0.5, 0.4301], ["N", 0.0, 0.8333, 0.4301], ["N", 1.0, 0.3333, 0.4301], ["Ga", 0.1667, 0.6667, 0.3922], ["Ga", 0.3333, 1.0, 0.3922], ["Ga", 0.1667, 0.1667, 0.3922], ["Ga", 0.3333, 0.5, 0.3922], ["Ga", 0.5, 0.8333, 0.3922], ["Ga", 0.5, 0.3333, 0.3922], ["Ga", 0.6667, 0.6667, 0.3922], ["Ga", 0.8333, 1.0, 0.3922], ["Ga", 0.6667, 0.1667, 0.3922], ["Ga", 0.8333, 0.5, 0.3922], ["Ga", 0.0, 0.8333, 0.3922], ["Ga", 1.0, 0.3333, 0.3922], ["N", 0.0, 0.5, 0.3798], ["N", 0.1667, 0.8333, 0.3798], ["N", 0.0, 0.0, 0.3798], ["N", 0.1667, 0.3333, 0.3798], ["N", 0.3333, 0.6667, 0.3798], ["N", 0.3333, 0.1667, 0.3798], ["N", 0.5, 0.5, 0.3798], ["N", 0.6667, 0.8333, 0.3798], ["N", 0.5, 0.0, 0.3798], ["N", 0.6667, 0.3333, 0.3798], ["N", 0.8333, 0.6667, 0.3798], ["N", 0.8333, 0.1667, 0.3798], ["Ga", 0.0, 0.5, 0.3419], ["Ga", 0.1667, 0.8333, 0.3419], ["Ga", 0.0, 0.0, 0.3419], ["Ga", 0.1667, 0.3333, 0.3419], ["Ga", 0.3333, 0.6667, 0.3419], ["Ga", 0.3333, 0.1667, 0.3419], ["Ga", 0.5, 0.5, 0.3419], ["Ga", 0.6667, 0.8333, 0.3419], ["Ga", 0.5, 0.0, 0.3419], ["Ga", 0.6667, 0.3333, 0.3419], ["Ga", 0.8333, 0.6667, 0.3419], ["Ga", 0.8333, 0.1667, 0.3419], ["N", 0.1667, 0.6667, 0.3295], ["N", 0.3333, 1.0, 0.3295], ["N", 0.1667, 0.1667, 0.3295], ["N", 0.3333, 0.5, 0.3295], ["N", 0.5, 0.8333, 0.3295], ["N", 0.5, 0.3333, 0.3295], ["N", 0.6667, 0.6667, 0.3295], ["N", 0.8333, 1.0, 0.3295], ["N", 0.6667, 0.1667, 0.3295], ["N", 0.8333, 0.5, 0.3295], ["N", 0.0, 0.8333, 0.3295], ["N", 1.0, 0.3333, 0.3295], ["H", 0.3333, 1.0, 0.3098], ["H", 0.1667, 0.1667, 0.3098], ["H", 0.3333, 0.5, 0.3098], ["H", 0.5, 0.8333, 0.3098], ["H", 0.6667, 0.6667, 0.3098], ["H", 0.6667, 0.1667, 0.3098], ["H", 0.8333, 0.5, 0.3098], ["H", 0.0, 0.8333, 0.3098], ["H", 1.0, 0.3333, 0.3098], ["Ga", 0.0084, 0.4954, 0.0018], ["Ga", 0.1558, 0.8238, 0.999], ["Ga", 0.0031, 0.0035, 0.0011], ["Ga", 0.1657, 0.3352, 0.0001], ["Ga", 0.3432, 0.6792, 0.998], ["Ga", 0.3385, 0.1683, 0.0011], ["Ga", 0.4954, 0.4994, 0.9961], ["Ga", 0.6716, 0.8297, 0.0026], ["Ga", 0.4969, 0.0093, 0.0018], ["Ga", 0.6804, 0.345, 0.9978], ["Ga", 0.8286, 0.6704, 0.0023], ["Ga", 0.8217, 0.1538, 0.9992], ["N", 0.1728, 0.6679, 0.0122], ["N", 0.3232, 0.9942, 0.0123], ["N", 0.1727, 0.1719, 0.0127], ["N", 0.3316, 0.5055, 0.011], ["N", 0.5074, 0.8433, 0.0126], ["N", 0.507, 0.3364, 0.0108], ["N", 0.6588, 0.659, 0.0135], ["N", 0.836, 0.9989, 0.0134], ["N", 0.6673, 0.1741, 0.0124], ["N", 0.844, 0.508, 0.0127], ["N", 0.9989, 0.8355, 0.013], ["N", 0.993, 0.3219, 0.0121], ["Ga", 0.1685, 0.6674, 0.05], ["Ga", 0.3312, 0.9988, 0.0503], ["Ga", 0.1677, 0.1677, 0.0503], ["Ga", 0.3339, 0.5015, 0.0492], ["Ga", 0.5004, 0.8342, 0.0502], ["Ga", 0.5022, 0.3351, 0.0491], ["Ga", 0.6647, 0.6646, 0.0507], ["Ga", 0.834, 0.0004, 0.0507], ["Ga", 0.6674, 0.1687, 0.05], ["Ga", 0.8344, 0.5005, 0.0503], ["Ga", 0.0004, 0.8339, 0.0505], ["Ga", 0.9988, 0.331, 0.0501], ["N", 0.0, 0.5, 0.0626], ["N", 0.1667, 0.8333, 0.0626], ["N", 0.0, 0.0, 0.0626], ["N", 0.1667, 0.3333, 0.0626], ["N", 0.3333, 0.6667, 0.0626], ["N", 0.3333, 0.1667, 0.0626], ["N", 0.5, 0.5, 0.0626], ["N", 0.6667, 0.8333, 0.0626], ["N", 0.5, 0.0, 0.0626], ["N", 0.6667, 0.3333, 0.0626], ["N", 0.8333, 0.6667, 0.0626], ["N", 0.8333, 0.1667, 0.0626], ["Ga", 0.0, 0.5, 0.1005], ["Ga", 0.1667, 0.8333, 0.1005], ["Ga", 0.0, 0.0, 0.1005], ["Ga", 0.1667, 0.3333, 0.1005], ["Ga", 0.3333, 0.6667, 0.1005], ["Ga", 0.3333, 0.1667, 0.1005], ["Ga", 0.5, 0.5, 0.1005], ["Ga", 0.6667, 0.8333, 0.1005], ["Ga", 0.5, 0.0, 0.1005], ["Ga", 0.6667, 0.3333, 0.1005], ["Ga", 0.8333, 0.6667, 0.1005], ["Ga", 0.8333, 0.1667, 0.1005], ["N", 0.1667, 0.6667, 0.1129], ["N", 0.3333, 1.0, 0.1129], ["N", 0.1667, 0.1667, 0.1129], ["N", 0.3333, 0.5, 0.1129], ["N", 0.5, 0.8333, 0.1129], ["N", 0.5, 0.3333, 0.1129], ["N", 0.6667, 0.6667, 0.1129], ["N", 0.8333, 1.0, 0.1129], ["N", 0.6667, 0.1667, 0.1129], ["N", 0.8333, 0.5, 0.1129], ["N", 0.0, 0.8333, 0.1129], ["N", 1.0, 0.3333, 0.1129], ["Ga", 0.1667, 0.6667, 0.1508], ["Ga", 0.3333, 1.0, 0.1508], ["Ga", 0.1667, 0.1667, 0.1508], ["Ga", 0.3333, 0.5, 0.1508], ["Ga", 0.5, 0.8333, 0.1508], ["Ga", 0.5, 0.3333, 0.1508], ["Ga", 0.6667, 0.6667, 0.1508], ["Ga", 0.8333, 1.0, 0.1508], ["Ga", 0.6667, 0.1667, 0.1508], ["Ga", 0.8333, 0.5, 0.1508], ["Ga", 0.0, 0.8333, 0.1508], ["Ga", 1.0, 0.3333, 0.1508], ["N", 0.0, 0.5, 0.1632], ["N", 0.1667, 0.8333, 0.1632], ["N", 0.0, 0.0, 0.1632], ["N", 0.1667, 0.3333, 0.1632], ["N", 0.3333, 0.6667, 0.1632], ["N", 0.3333, 0.1667, 0.1632], ["N", 0.5, 0.5, 0.1632], ["N", 0.6667, 0.8333, 0.1632], ["N", 0.5, 0.0, 0.1632], ["N", 0.6667, 0.3333, 0.1632], ["N", 0.8333, 0.6667, 0.1632], ["N", 0.8333, 0.1667, 0.1632], ["Ga", 0.0, 0.5, 0.201], ["Ga", 0.1667, 0.8333, 0.201], ["Ga", 0.0, 0.0, 0.201], ["Ga", 0.1667, 0.3333, 0.201], ["Ga", 0.3333, 0.6667, 0.201], ["Ga", 0.3333, 0.1667, 0.201], ["Ga", 0.5, 0.5, 0.201], ["Ga", 0.6667, 0.8333, 0.201], ["Ga", 0.5, 0.0, 0.201], ["Ga", 0.6667, 0.3333, 0.201], ["Ga", 0.8333, 0.6667, 0.201], ["Ga", 0.8333, 0.1667, 0.201], ["N", 0.1667, 0.6667, 0.2134], ["N", 0.3333, 1.0, 0.2134], ["N", 0.1667, 0.1667, 0.2134], ["N", 0.3333, 0.5, 0.2134], ["N", 0.5, 0.8333, 0.2134], ["N", 0.5, 0.3333, 0.2134], ["N", 0.6667, 0.6667, 0.2134], ["N", 0.8333, 1.0, 0.2134], ["N", 0.6667, 0.1667, 0.2134], ["N", 0.8333, 0.5, 0.2134], ["N", 0.0, 0.8333, 0.2134], ["N", 1.0, 0.3333, 0.2134], ["H", 0.3333, 1.0, 0.2332], ["H", 0.1667, 0.1667, 0.2332], ["H", 0.3333, 0.5, 0.2332], ["H", 0.5, 0.8333, 0.2332], ["H", 0.6667, 0.6667, 0.2332], ["H", 0.6667, 0.1667, 0.2332], ["H", 0.8333, 0.5, 0.2332], ["H", 0.0, 0.8333, 0.2332], ["H", 1.0, 0.3333, 0.2332], ["O", 0.966, 0.4554, 0.8301], ["Ba", 0.4435, 0.5189, 0.5927], ["O", 0.233, 0.0778, 0.8125], ["Ba", 0.8276, 0.4991, 0.8703], ["O", 0.6627, 0.7673, 0.5781], ["O", 0.6914, 0.6353, 0.8974], ["O", 0.8439, 0.2856, 0.7814], ["Ba", 0.8304, 0.1517, 0.672], ["O", 0.1227, 0.7973, 0.5815], ["Nb", 0.9279, 0.5889, 0.9547], ["O", 0.5087, 0.1504, 0.6957], ["O", 0.9076, 0.5741, 0.9205], ["O", 0.8605, 0.3364, 0.7072], ["O", 0.5654, 0.566, 0.6821], ["Ba", 0.6051, 0.2517, 0.6025], ["O", 0.0752, 0.3366, 0.8983], ["O", 0.65, 0.7953, 0.8517], ["O", 0.0196, 0.4885, 0.9656], ["Ba", 0.9359, 0.0832, 0.7698], ["Nb", 0.2797, 0.0535, 0.7791], ["O", 0.8204, 0.6692, 0.9664], ["O", 0.0422, 0.7763, 0.8598], ["O", 0.2722, 0.2891, 0.9194], ["Ba", 0.0128, 0.3789, 0.6107], ["O", 0.3809, 0.8871, 0.6605], ["O", 0.1257, 0.994, 0.7582], ["Ba", 0.643, 0.0383, 0.8726], ["O", 0.1761, 0.3316, 0.5813], ["Nb", 0.0969, 0.1823, 0.8935], ["Nb", 0.1834, 0.1747, 0.9496], ["O", 0.6889, 0.2697, 0.8961], ["O", 0.4306, 0.2146, 0.7648], ["O", 0.9927, 0.1812, 0.6349], ["O", 0.6683, 0.8165, 0.9669], ["O", 0.687, 0.9934, 0.751], ["O", 0.8333, 0.2234, 0.5788], ["Nb", 0.9423, 0.5303, 0.7149], ["Nb", 0.2178, 0.7997, 0.867], ["Ba", 0.8554, 0.7224, 0.762], ["O", 0.7996, 0.8137, 0.6431], ["O", 0.3139, 0.6436, 0.5794], ["Nb", 0.6479, 0.8461, 0.7282], ["O", 0.7411, 0.4736, 0.7319], ["Ba", 0.2869, 0.9252, 0.9295], ["O", 0.6338, 0.5276, 0.6295], ["O", 0.5872, 0.9179, 0.9201], ["O", 0.211, 0.7117, 0.898], ["Ba", 0.5021, 0.4372, 0.7328], ["Ba", 0.8415, 0.8501, 0.9281], ["O", 0.203, 0.9826, 0.6858], ["Ba", 0.6559, 0.2089, 0.7439], ["Ba", 0.1513, 0.6372, 0.7931], ["O", 0.4854, 0.0146, 0.9659], ["Ba", 0.5532, 0.7708, 0.7967], ["O", 0.466, 0.4813, 0.962], ["O", 0.3895, 0.7402, 0.9633], ["O", 0.6681, 0.2111, 0.8331], ["O", 0.7552, 0.0871, 0.9657], ["Ba", 0.7613, 0.9968, 0.605], ["O", 0.4508, 0.7897, 0.7244], ["O", 0.4787, 0.6737, 0.6357], ["Ba", 0.2511, 0.8412, 0.7275], ["O", 0.3821, 0.2223, 0.5788], ["Nb", 0.3748, 0.0452, 0.6706], ["O", 0.3571, 0.9857, 0.8746], ["Nb", 0.6233, 0.6581, 0.6503], ["O", 0.8509, 0.897, 0.7314], ["O", 0.3263, 0.1543, 0.9643], ["O", 0.6776, 0.871, 0.6915], ["Nb", 0.5764, 0.9119, 0.955], ["O", 0.4013, 0.1531, 0.6414], ["Ba", 0.95, 0.9464, 0.8388], ["O", 0.9069, 0.0503, 0.8896], ["O", 0.899, 0.6192, 0.6888], ["O", 0.3125, 0.5568, 0.8012], ["O", 0.7424, 0.3942, 0.9634], ["O", 0.7194, 0.4996, 0.5681], ["Ba", 0.1719, 0.1346, 0.6105], ["O", 0.0191, 0.02, 0.9656], ["Ba", 0.2879, 0.5378, 0.9277], ["Nb", 0.5829, 0.6259, 0.8691], ["O", 0.2721, 0.7283, 0.8404], ["O", 0.1813, 0.1977, 0.8624], ["O", 0.5236, 0.0041, 0.5811], ["O", 0.0237, 0.64, 0.7462], ["O", 0.3186, 0.9075, 0.7771], ["Ba", 0.5659, 0.3969, 0.9292], ["O", 0.7682, 0.2781, 0.64], ["O", 0.5921, 0.4904, 0.8492], ["O", 0.915, 0.1661, 0.8254], ["O", 0.4031, 0.5564, 0.8805], ["O", 0.9691, 0.9796, 0.5812], ["Ba", 0.4249, 0.2115, 0.8465], ["O", 0.1048, 0.0421, 0.9195], ["O", 0.6023, 0.6811, 0.7485], ["O", 0.1452, 0.3098, 0.9641], ["Ba", 0.8718, 0.7296, 0.5993], ["Ba", 0.3639, 0.67, 0.6828], ["Ba", 0.9323, 0.8672, 0.6886], ["O", 0.1274, 0.5935, 0.7031], ["Ba", 0.2085, 0.452, 0.8437], ["O", 0.8275, 0.8683, 0.7965], ["Nb", 0.8418, 0.2778, 0.8169], ["Ba", 0.6782, 0.3884, 0.6715], ["O", 0.1012, 0.7687, 0.9642], ["Ba", 0.3326, 0.8276, 0.6081], ["Ba", 0.8517, 0.2716, 0.9291]]}, "definitions": "The barrier for holes is the channel's valence edge less the insulator's, and that for electrons is the insulator's conduction edge less the channel's. By our own rule, the glass's valence edge passes over one filled level for every 20 anions, which in oxides usually puts it 0.2 to 0.7 eV under the highest, and with nitrogen can put it further. Its conduction edge passes over up to as many empty levels that are spread over fewer than ten atoms.", "run_times": ["r²SCAN and HSE06 on the channel's crystal (4 atoms): 11 s on 16 vCPUs (Intel Xeon).", "melt, quench and vibrations of the glass with PET-MAD, 6 runs (98 atoms): 2,192 to 2,291 s each on 4 vCPUs (AMD EPYC).", "r²SCAN relaxation of the glass in the DFT code, 6 runs (98 atoms): 448 to 1,599 s each on 16 vCPUs (AMD EPYC, Intel Xeon).", "levels of the glass in the DFT code, once with HSE06 and twice with dielectric-dependent PBE0, 6 runs (98 atoms): 342 to 1,246 s each on 16 vCPUs (AMD EPYC, Intel Xeon).", "melt and quench of the insulator on the channel with PET-MAD, 10 runs (275 atoms): 850 to 1,820 s each on 16 vCPUs (AMD EPYC, Intel Xeon).", "r²SCAN relaxation of the stack in the DFT code, 10 runs (365 atoms): 582 to 1,491 s each on 16 vCPUs (Intel Xeon)."]}